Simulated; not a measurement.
{"formula": "Ca2Co2CP2", "space_group": "C2/m", "property": "magnetic ground state among collinear orders", "method": {"name": "r²SCAN", "program": "dft", "known_error": "On metals of V to Ni other than oxides and halides in our tests, it told rightly whether a magnet has a net moment or is an antiferromagnet in 82 of 96, made strong magnets' net moments 14% too large on average, and gave moments to 13 of 22 that have no magnetic order. Its competing phases and elements may have used any of our builds. Put on one zero, their energies agreed within 0.13 meV per atom in nine of ten, but about one magnetic run in fifty ended in another state."}, "notes": ["The moments are spins alone, and a site's is that within a sphere whose radius is about 0.4 of its atom's shortest bond.", "r²SCAN puts the magnetic metals Cr, Fe and Co too low in energy beside many of their compounds, so one that has been made can seem unstable, most of all where that element is among its competing phases.", "Plain r²SCAN's moments in the antiferromagnetic metals that we tested were about right where the measured ones are large, but 1 to 2 μB too high where those are about 2 μB or less. Plain r²SCAN also gives moments, small or large, to many metals that have no magnetic order."], "caution": "Some of these results are doubtful; see the notes after them.", "values": {"magnetic_order": "antiferromagnetic", "kind_of_order_is_decided_in_this_method": true, "net_moment_μB_per_formula_unit": 0.0, "site_moments_μB": {"Co": [0.48, -0.48]}, "list_of_orders": [{"order": "the ground state's order (spins opposed in none of the Co–Co pairs at 2.79 Å, all at 3.47 Å, all at 5.41 Å and none at 5.75 Å)", "energy_meV_per_magnetic_atom": -3.9}, {"order": "spins opposed in none of the Co–Co pairs at 2.79 Å, none at 3.47 Å, all at 5.41 Å and all at 5.75 Å (0.3 μB on Co)", "energy_meV_per_magnetic_atom": -2.8}, {"order": "spins opposed in none of the Co–Co pairs at 2.79 Å, all at 3.47 Å, none at 5.41 Å and all at 5.75 Å", "energy_meV_per_magnetic_atom": -2.2}, {"order": "spins opposed in half of the Co–Co pairs at 2.79 Å, all at 3.47 Å, half at 5.41 Å and none at 5.75 Å", "energy_meV_per_magnetic_atom": -0.9}, {"order": "parallel spins (0.3 μB on Co)", "energy_meV_per_magnetic_atom": 0}]}, "structure": {"cell": {"a": 10.578, "b": 3.764, "c": 6.678, "beta": 125.23}, "sites": [["Ca", "4i", 0.4396, 0, 0.6875], ["Co", "4i", 0.1857, 0, 0.0699], ["C", "2a", 0, 0, 0], ["P", "4i", 0.187, 0, 0.7381]], "relaxed_in": "r²SCAN", "starting_structure": "a calculated one from the Alexandria database"}, "ground_state": {"method": "r²SCAN", "program": "dft", "energy_above_hull_meV_per_atom": 112}, "notes_on_the_results": {"notes": ["By their coarse meshes of k-points, the list's energies can be several meV off.", "Spins are parallel out to 2.78 Å, and opposed in all of the Co–Co pairs at 3.48 Å and in none at 3.76 Å. DFT often gives a metal weak moments that the real one lacks, so this one's may not be real.", "This is the lowest state found from 13 collinear starts. The list's distances and energies, per Co, are from rougher runs with fewer k-points, on the structure relaxed from parallel spins. With the two compared states relaxed and with the full k-points, this state lies 5.3 meV per Co below parallel spins. The list leaves out further states, from −0.1 up."]}}